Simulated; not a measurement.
{"formula": "AlSb", "space_group": "F-43m", "property": "a dopant's or impurity's charge states, levels and formation energy", "of": {"defect": "Mn on Al's site"}, "series": ["Guests on Al's site in AlSb (F-43m)", "Mn on Al's site in different crystals"], "results": {"r²SCAN+rVV10": {"method": {"name": "r²SCAN+rVV10 supercell at one k-point, searched from several starting structures in PBEsol, corrected for its size, and set against HSE06's band edges, with the energies of the states that are stable or nearly so from a larger supercell of 128 atoms at four k-points", "program": "VASP 6.6.1 for the supercells and the alignment of the band edges, and our DFT code for the host's permittivities, gap in HSE06 and competing phases, with our own scripts for the search, the relaxations and the size correction", "known_error": "As it's run here, against 45 measured levels of 3d metals on a site (19 in Si or Ge), this method was 0.21 eV off on average, or 17% of the gap (101% at worst), and mostly too high, where guessing mid-gap is 24% off. Any that it didn't find in the gap (8) count as at its edge. That missed our pass mark, since it often mistook the change from one guest to another. As it's run here, 30 levels of 3d metals were 0.19 eV from measured ones on average, or 22% of their mean depth, and mostly too high. Any that it didn't find in the gap (1) count as at its edge. The tests of the method as it's run here weren't blind: the calculation, and our rules for which values count, were refined after results on those cases had been seen, though nothing was fitted to them. With earlier builds and no larger supercell, a blind test passed our mark on 28 levels of Ti to Cu, nearly all in tetrahedral semiconductors, whose depths were 0.18 eV from measured ones on average (21% of the mean depth), though both in gaps of over 3.5 eV were 0.8 eV too high. Formation energies were checked only for 8 interstitial 3d metals in Si, and were 0.43 eV (16%) from measured ones on average, and mostly too low.", "formation_energies": "They are VASP's, all raised by 0.03 eV, which is our DFT code's difference from it on single points at a charge of −1, each with its own elements. That is because VASP's PAW files here are lighter."}, "values": {"host_band_gap_in_HSE06_eV": 1.76, "stable_charges": [0, -1], "further_charges_may_be_stable": true, "transition_levels": [{"charges": "0/-1", "above_valence_band_eV": 0.24, "below_conduction_band_eV": 1.52}], "formation_energy_with_fermi_level_at_valence_band_top_eV": {"0": 1.31, "-1": 1.55, "-2": 3.9}, "formation_energy_with_fermi_level_in_mid_gap_eV": 0.67, "growth_for_these_energies": {"favours_the_defect": "most", "chemical_potentials_from_elements_at_0_K_eV": {"Mn": -0.43, "Al": -0.3}, "in_equilibrium_with": ["solid MnSb from the Materials Project"]}, "unpaired_electrons": {"0": 4, "-1": 5}}, "bader_charges": {"method": "Bader's partition of r²SCAN+rVV10's density in our DFT code, on VASP's structures and spins, in units of e. They are usually much smaller than formal charges.", "by_the_cell's_charge": {"0": {"guest": 0.76, "atom_that_it_replaces": 1.84, "nearest_neighbours": [{"element": "Sb", "count": 4, "mean_charge": -1.6, "in_the_perfect_crystal": -1.84}]}, "−1": {"guest": 0.77, "atom_that_it_replaces": 1.84, "nearest_neighbours": [{"element": "Sb", "count": 4, "mean_charge": -1.71, "in_the_perfect_crystal": -1.84}]}}}, "second_code": {"method": "Our DFT code repeated the stable states in r²SCAN+rVV10 as single points on VASP's structures and spins, with its own PAW files and its own energies of the elements. It then searched each for a lower electronic state, with the spin free and the atoms held. The structures, the band edges, any change in a larger supercell and any hydrogen-like estimate are taken from the first calculation, so those aren't checked.", "levels_above_valence_band": {"(0/−1)": {"VASP_eV": 0.24, "dft_eV": 0.24, "difference_as_percent_of_the_gap": 0.0}}, "formation_energy_from_the_elements_in_mid_gap": {"VASP_eV": 0.52, "dft_eV": 0.55, "difference_as_percent": 6.2}, "search_by_charge": {"0": "It found no state more than 0.05 eV lower.", "−1": "It found no state more than 0.05 eV lower."}}}, "HSE06": {"method": {"name": "HSE06 supercell at one k-point, with the atoms relaxed from where r²SCAN+rVV10 left them after a search in PBEsol, and corrected for its size, with r²SCAN+rVV10's changes of energy in a larger supercell of 128 atoms at four k-points", "program": "Our DFT code, after the semilocal runs in VASP 6.6.1, with our own scripts for the search, the relaxations and the size correction", "known_error": "As it's run here, against 45 measured levels of 3d metals on a site (19 in Si or Ge), this method was 0.18 eV off on average, or 16% of the gap (101% at worst), where guessing mid-gap is 24% off. Any that it didn't find in the gap (7) count as at its edge. That missed our pass mark, since it often mistook the change from one guest to another. As it's run here, 30 levels of 3d metals were 0.18 eV from measured ones on average, or 21% of their mean depth. Any that it didn't find in the gap (5) count as at its edge. The tests of the method as it's run here weren't blind: the calculation, and our rules for which values count, were refined after results on those cases had been seen, though nothing was fitted to them."}, "values": {"host_band_gap_eV": 1.76, "stable_charges": [0, -1], "transition_levels": [{"charges": "0/-1", "above_valence_band_eV": 0.24, "below_conduction_band_eV": 1.51, "doubt": "Its hole may be widely spread, which in so small a cell makes it too deep"}]}}, "DD-RSH-CAM": {"method": {"name": "DD-RSH-CAM supercell at one k-point, with the atoms relaxed from where r²SCAN+rVV10 left them after a search in PBEsol, and corrected for its size, with r²SCAN+rVV10's changes of energy in a larger supercell of 128 atoms at four k-points", "program": "Our DFT code, after the semilocal runs in VASP 6.6.1, with our own scripts for the search, the relaxations and the size correction", "known_error": "As it's run here, against 42 measured levels of 3d metals on a site (19 in Si or Ge), this method was 0.23 eV off on average, or 19% of the gap (89% at worst), where guessing mid-gap is 24% off. Any that it didn't find in the gap (7) count as at its edge. That missed our pass mark, since it often mistook the change from one guest to another. It gave no value for 3 more. As it's run here, 27 levels of 3d metals were 0.44 eV from measured ones on average, or 51% of their mean depth. We count that as a miss. Any that it didn't find in the gap (7) count as at its edge. It gave no value for 3 more, which may be the harder ones. The tests of the method as it's run here weren't blind: the calculation, and our rules for which values count, were refined after results on those cases had been seen, though nothing was fitted to them."}, "values": {"host_band_gap_eV": 1.79, "stable_charges": [0, -1], "transition_levels": [{"charges": "0/-1", "above_valence_band_eV": 0.28, "below_conduction_band_eV": 1.51, "doubt": "Its hole may be widely spread, which in so small a cell makes it too deep"}]}}}, "agreement": "The functionals r²SCAN+rVV10, HSE06 and DD-RSH-CAM agree that this defect can turn negative (an acceptor level), and that it is stable at a charge of 0 and −1. A level counts here however deep it is, and needn't dope the crystal. Further charges may be stable in r²SCAN+rVV10. The one level that can be compared is (0/−1): r²SCAN+rVV10, HSE06 and DD-RSH-CAM put it 14%, 14% and 16% of the way up their gaps, and differ by 2% of the gap. These results aren't independent: the hybrids start from r²SCAN+rVV10's structures and spins, or from each other's, and try no other charge, and r²SCAN+rVV10 takes HSE06's band edges.", "formation_energy_from_the_elements_in_mid_gap": {"about": "The guest comes from its element at 0 K, and any atom that it replaces returns to its own, so no compound limits their chemical potentials. The Fermi level is in the middle of HSE06's gap, and each method has its own lowest charge there. The elements have r²SCAN's structures and magnetic orders in each method, but for weak moments and moves worth under 0.05 eV, and any change that r²SCAN found in a larger supercell is added in each. Unless it's noted otherwise, the r²SCAN and rev-vdW-DF2 values are VASP's, shifted by our DFT code's difference from it on single points in r²SCAN. The HSE06 value comes from the same code and supercells as its levels, with no dispersion forces. The rev-vdW-DF2 value comes from single points in VASP on r²SCAN's structures and spins, at each charge within 0.5 eV of the lowest in r²SCAN. HSE06's and rev-vdW-DF2's formation energies haven't been checked against measurements. HSE06's value rests on elemental Mn, and a hybrid is poorly suited to a magnetic metal.", "r²SCAN+rVV10": {"program": "VASP, shifted towards our DFT code", "charge": -1, "energy_eV": 0.55}, "HSE06": {"program": "our DFT code", "charge": -1, "energy_eV": -0.1, "by_charge_with_fermi_level_at_valence_band_top_eV": {"0": 0.53, "−1": 0.77}}, "rev-vdW-DF2": {"program": "VASP, shifted towards our DFT code", "charge": -1, "energy_eV": 1.21}, "agreement": {"on_the_sign": "too near zero to tell", "spread_eV": 1.31, "spread_as_percent_of_the_mean_size": 211}}, "explaining_quantities": {"about": "These are for the first supercell, and the charges that came out stable, except those whose energy is only an estimate. Each functional relaxes from the last one's structure, and stops once it's predicted to gain under 8 meV more (16 in r²SCAN, after its first step), so distances may be a few hundredths of an Å off its own minimum, or still the last one's. One k-point can split bonds that should be equal, by as much as 6% for a soft centre in a narrow gap, and so a splitting of that size doesn't show a real distortion. A guest's move off its site may be false too. Orbitals are Kohn–Sham ones at the supercell's one k-point, which misses the band edges, and count from that functional's own valence-band top with no correction for the cell's charge, so they aren't transition levels. The nearest atoms needn't all be bonded.", "host_band_edges_on_r²SCAN+rVV10's_structure_with_the_mean_potentials_aligned": {"r²SCAN+rVV10": {"valence_band_top_eV": 0.0, "conduction_band_bottom_eV": 1.42}, "HSE06": {"valence_band_top_eV": -0.26, "conduction_band_bottom_eV": 1.49}}, "host_static_permittivity_in_r²SCAN_principal_values": [11.5, 11.5, 11.5], "r²SCAN+rVV10": {"moments_and_shares": "within VASP's atomic spheres", "nearest_atoms_of_the_replaced_atom_Å": {"Sb": [2.67, 2.67, 2.67, 2.67]}, "by_charge": {"0": {"nearest_atoms_Å": {"Sb": [2.66, 2.67, 2.69, 2.69]}, "guest_off_its_site_Å": 0.05, "largest_move_of_a_host_atom_Å": 0.06, "the_cell's_moment_μB": 4, "moment_on_the_guest_μB": 4.15, "highest_filled_orbital": {"eV": -0.13, "percent_on_the_guest": 6}, "lowest_empty_orbital": {"eV": 0.26, "percent_on_the_guest": 16}}, "-1": {"nearest_atoms_Å": {"Sb": [2.67, 2.68, 2.68, 2.68]}, "guest_off_its_site_Å": 0.06, "largest_move_of_a_host_atom_Å": 0.04, "the_cell's_moment_μB": 5, "moment_on_the_guest_μB": 4.26, "highest_filled_orbital": {"eV": 0.21, "percent_on_the_guest": 17}, "lowest_empty_orbital": {"eV": 1.74, "percent_on_the_guest": 26}}}}, "HSE06": {"moments_and_shares": "Hirshfeld's and Voronoi's, in our DFT code", "nearest_atoms_of_the_replaced_atom_Å": {"Sb": [2.67, 2.67, 2.67, 2.67]}, "by_charge": {"0": {"nearest_atoms_Å": {"Sb": [2.69, 2.7, 2.73, 2.73]}, "guest_off_its_site_Å": 0.04, "largest_move_of_a_host_atom_Å": 0.09, "the_cell's_moment_μB": 4, "moment_on_the_guest_μB": 4.48, "highest_filled_orbital": {"eV": -0.16, "percent_on_the_guest": 2}, "lowest_empty_orbital": {"eV": 0.38, "percent_on_the_guest": 10}}, "-1": {"nearest_atoms_Å": {"Sb": [2.7, 2.7, 2.71, 2.71]}, "guest_off_its_site_Å": 0.05, "largest_move_of_a_host_atom_Å": 0.06, "the_cell's_moment_μB": 5, "moment_on_the_guest_μB": 4.58, "highest_filled_orbital": {"eV": 0.09, "percent_on_the_guest": 8}, "lowest_empty_orbital": {"eV": 2.1, "percent_on_the_guest": 3}}}}, "DD-RSH-CAM": {"moments_and_shares": "Hirshfeld's and Voronoi's, in our DFT code", "nearest_atoms_of_the_replaced_atom_Å": {"Sb": [2.67, 2.67, 2.67, 2.67]}, "by_charge": {"0": {"nearest_atoms_Å": {"Sb": [2.73, 2.73, 2.77, 2.77]}, "guest_off_its_site_Å": 0.05, "largest_move_of_a_host_atom_Å": 0.13, "the_cell's_moment_μB": 4, "moment_on_the_guest_μB": 4.7, "highest_filled_orbital": {"eV": -0.12, "percent_on_the_guest": 2}, "lowest_empty_orbital": {"eV": 0.48, "percent_on_the_guest": 7}}, "-1": {"nearest_atoms_Å": {"Sb": [2.73, 2.73, 2.74, 2.75]}, "guest_off_its_site_Å": 0.05, "largest_move_of_a_host_atom_Å": 0.1, "the_cell's_moment_μB": 5, "moment_on_the_guest_μB": 4.76, "highest_filled_orbital": {"eV": 0.07, "percent_on_the_guest": 6}, "lowest_empty_orbital": {"eV": 2.14, "percent_on_the_guest": 1}}}}}, "structure": {"host": {"relaxed_in": "r²SCAN+rVV10", "relaxed_by": "our DFT code", "cell": {"a": 6.158}, "sites": [["Al", "4a", 0, 0, 0], ["Sb", "4c", 0.25, 0.25, 0.25]], "starting_structure": "a measured one from the Crystallography Open Database"}, "defect_in_r²SCAN+rVV10": {"supercell_vectors_Å": [[9.237, 0.0, -9.237], [0.0, 9.237, -9.237], [9.237, 9.237, 0.0]], "the_16_nearest_atoms_from_the_guest_by_charge_Å": {"0": [["Sb", -1.52, 1.58, -1.52], ["Sb", 1.53, 1.57, 1.53], ["Sb", -1.54, -1.54, 1.57], ["Sb", 1.56, -1.54, -1.54], ["Al", -3.09, -3.04, 0.01], ["Al", 0.01, -3.04, -3.09], ["Al", -3.06, 0.08, -3.07], ["Al", 3.08, 0.08, -3.06], ["Al", -3.06, 0.08, 3.08], ["Al", 3.1, -3.04, 0.01], ["Al", 0.01, -3.03, 3.11], ["Al", 3.08, 0.08, 3.08], ["Al", -3.06, 3.13, -0.01], ["Al", -0.01, 3.14, -3.06], ["Al", 3.07, 3.13, 0.03], ["Al", 0.03, 3.13, 3.07]], "-1": [["Sb", 1.58, -1.5, -1.55], ["Sb", -1.55, -1.5, 1.58], ["Sb", -1.52, 1.61, -1.52], ["Sb", 1.53, 1.59, 1.53], ["Al", 0.04, -3.02, -3.07], ["Al", -3.07, -3.02, 0.04], ["Al", -3.05, 0.09, -3.05], ["Al", -0.01, -3.03, 3.09], ["Al", 3.09, -3.03, -0.01], ["Al", 3.07, 0.09, 3.07], ["Al", -3.07, 0.04, 3.09], ["Al", 3.09, 0.04, -3.07], ["Al", -3.06, 3.13, -0.01], ["Al", -0.01, 3.13, -3.06], ["Al", 0.03, 3.12, 3.07], ["Al", 3.07, 3.12, 0.03]]}}}, "notes": {"on all the methods": ["Charges from +4 to −2 were calculated, in a supercell of 54 atoms whose images lie 13.1 Å apart. There, at one mean-value k-point, away from Γ, VASP relaxed 47 defect structures with PBEsol, and then, with r²SCAN+rVV10, the best at each charge that the defect held. A relaxation stops, often at its first step in the second functional, once it is predicted to gain under 4 meV more in the first or 8 meV in the second (16 after its first step), and that gain is counted. One that runs out of steps may have up to 50 meV left. The size correction (after Kumagai and Oba) uses a static permittivity of 11.5. Of the structures in PBEsol, 12 began from random distortions, at charges of +1, 0 and −1. Where PBEsol left other forms near the best there, the lowest few were relaxed in r²SCAN+rVV10 too. That stage found no clearly lower state that is counted.", "Only the nearest neighbours are listed, so longer bonds may be left out.", "Every value leaves out spin–orbit coupling, which in r²SCAN+rVV10 narrows the host's gap by 0.21 eV (14%).", "The host was relaxed with its symmetry kept. On a coarser k-mesh that both codes took, VASP's gap with the supercell's PAW files differs from our DFT code's in HSE06 by +0.052 eV (+3.0%), and in DD-RSH-CAM by +0.204 eV (+11.4%). The conduction-band bottom is set by our DFT code's gap, so depths below it from VASP's cells would change by as much against VASP's own.", "DD-RSH-CAM's share of exact exchange comes from the electronic permittivity in r²SCAN, and wasn't made self-consistent. Fitted to the screening in the random-phase approximation on r²SCAN's bands, its inverse range is 1.14 Å⁻¹.", "The search can still miss a lower structure. In 91 settled defects of a random sample, twelve further random starting structures at each charge that they held lowered the least energy at some Fermi level by over 0.1 eV in 11, in r²SCAN's first supercell. The median of those falls was 0.4 eV (17% of the gap), and the largest 1.9 eV. Counting unstable charges too, 27 of 424 states fell by over 0.1 eV. This record's values include no such further random structures.", "To scale any error here, 0.1 eV is 5.7% of this crystal's gap in HSE06. The tests and other runs of ours that the methods' notes cite mostly used earlier builds of the programs."], "on r²SCAN+rVV10": ["Aligned by the mean electrostatic potential, HSE06's valence-band top lies 0.26 eV below r²SCAN+rVV10's, and its conduction-band bottom 0.07 eV above r²SCAN+rVV10's, whose gap is 1.42 eV with the supercell's settings. Unless it is said below, a deep level stays put while those edges move, so its depth changes by that edge's shift.", "With r²SCAN+rVV10, VASP also relaxed the states that are stable or nearly so in a larger supercell, of 128 atoms whose images lie 17.4 Å apart, and corrected them likewise. That changed their energies by −0.01 eV at +1, +0.07 eV at 0 and −0.02 eV at −1. In that cell they and the perfect crystal were last relaxed with four k-points in place of one, which by itself changed their energies by up to 0.01 eV, except that a state with a trapped or a widely spread carrier kept one, and takes that change from a state without it. The results include those changes, while the structures and the relaxation that follows a capture are the first cell's. Any other charge takes the change of the nearest one that was repeated. Counting from the valence-band top, the first cell alone gave (0/−1) at 0.33 eV.", "At a charge of 0 the hole has a wide orbital made of the band's own states, so that hole's energy is counted from the valence-band top, and moves with it from r²SCAN to HSE06.", "At a charge of 0, with four unpaired electrons and 89% of the atoms' spin on one Mn, it has 4 Sb at 2.68 Å, where Al had 4 Sb at 2.67 Å. At a charge of −1, with five unpaired electrons and 96% of the atoms' spin on one Mn, it has 4 Sb at 2.68 Å, where Al had 4 Sb at 2.67 Å.", "The following capture's numbers are only for information, and aren't settled, since a carrier has a wide orbital, which so small a cell confines. At a charge of 0 the defect can capture an electron from the conduction-band bottom, which frees 1.52 eV. The atoms then move, by 1.3 amu^½ Å in mass-weighted distance, and give 0.08 eV to phonons, so the emission peaks at 1.44 eV. They relax too little within the cell for the phonons' energy to be told from noise, but by a classical estimate the band is 0.15 eV wide at half its height at 300 K. As it came, that energy is 34 meV, for a Huang–Rhys factor of 2.3, which is only for information. The two states' parabolas cross 6.5 eV up, which is the classical barrier to capture without light. Any error in HSE06's gap passes into these energies.", "Where Mn has a partly filled d or f shell, its levels are less sure, since r²SCAN misplaces such a shell. At a charge of +2 a state with four unpaired electrons lay lowest in PBEsol, but had some of its charge in a band. So the one that was kept, with two unpaired electrons, may be an excited state, and that charge more stable than it seems. At a charge of +3 a state with three unpaired electrons lay lowest in PBEsol, but had some of its charge in a band. So the one that was kept, with one unpaired electron, may be an excited state, and that charge more stable than it seems.", "These numbers aren't settled, and are only for information. With the Fermi level at the valence-band top, the formation energy came out at 1.46 eV at a charge of +1.", "No formation energy is given at a charge of +3 or +2, where the spin that lay lowest in PBEsol had some of its charge in a band, so that the one that was kept may be an excited state.", "With the Fermi level less than 0.20 eV below the conduction-band bottom its energy is below zero, so it would form until it had pushed the Fermi level back.", "At a charge of −2, where it isn't stable, the last carriers may be the band's own, which only so small a cell holds near the defect.", "The chemical potentials rest on energies at 0 K in r²SCAN+rVV10, by our DFT code, of the elements, the host and any competing phases, each relaxed within its symmetry and searched for lower magnetic states in small cells. Those phases were picked from lists of known and predicted crystals by earlier calculations and learned potentials' estimates, so one may have been missed. Unmeasured cells that seem to be only the host with a little of the guest weren't counted.", "The formation energy depends only on the difference between the two chemical potentials, and other pairs may give the same."], "on HSE06": ["Our DFT code then relaxed the perfect cell and eight of the defect's structures in HSE06, on the same lattice but without dispersion forces. The perfect cell's atoms hardly moved. The valence-band top is the perfect cell's highest level, moved by HSE06's step from its k-point to the true top, and the gap of 1.8 eV is HSE06's by our DFT code.", "A carrier is widely spread in the hybrid. In so small a cell such a hole's exchange with itself and the size correction tend to make its level too deep, and it may really be shallow.", "At each structure's end our DFT code searched for a lower electronic state, with the net spin free. The atoms were held in that search, so it can miss a state that is lower only once they have moved. For the states that count it found none more than 0.03 eV lower.", "With r²SCAN+rVV10, VASP also relaxed the states that are stable or nearly so in a larger supercell, of 128 atoms whose images lie 17.4 Å apart, and corrected them likewise. That changed their energies by −0.01 eV at +1, +0.07 eV at 0 and −0.02 eV at −1. In that cell they and the perfect crystal were last relaxed with four k-points in place of one, which by itself changed their energies by up to 0.01 eV, except that a state with a trapped or a widely spread carrier kept one, and takes that change from a state without it. HSE06 wasn't run in that cell, and its energies at those charges are given the same changes. Any other charge takes the change of the nearest one that was repeated.", "As the Fermi level rises through the gap, the defect's charge goes from 0 to −1. (0/−1) lies 0.24 eV above the valence-band top and 1.51 eV below the conduction-band bottom. No positive state was found to be stable in the gap (though the crossing (+1/0) lies only 0.12 eV inside the valence band).", "Counting from the valence-band top, the study from r²SCAN+rVV10's energies, in the same gap, has (0/−1) at 0.24 eV.", "At a charge of 0, with four unpaired electrons and 87% of the atoms' spin on one Mn, it has 4 Sb at 2.69 to 2.73 Å, where Al had 4 Sb at 2.67 Å. At a charge of −1, with five unpaired electrons and 92% of the atoms' spin on one Mn, it has 4 Sb at 2.70 Å, where Al had 4 Sb at 2.67 Å.", "In HSE06 some of the charge is in a band at a charge of +3, +2 and −2, so those are left out.", "The defect's own relaxation in HSE06 gained 0.05 eV at +1, 0.02 eV at 0 and 0.01 eV at −1. At a charge of 0 a carrier has a wide orbital, which in so small a cell gains up to 0.08 eV too much by exchange with itself, so it may be bound that much less.", "The following capture's numbers are only for information, and aren't settled, since a carrier has a wide orbital, which so small a cell confines. At a charge of 0 the defect can capture an electron from the conduction-band bottom, which frees 1.51 eV. The atoms then move, by 1.3 amu^½ Å in mass-weighted distance, and give 0.09 eV to phonons, so the emission peaks at 1.42 eV. They relax too little within the cell for the phonons' energy to be told from noise, but by a classical estimate the band is 0.16 eV wide at half its height at 300 K. As it came, that energy is 33 meV, for a Huang–Rhys factor of 2.8, which is only for information. The two states' parabolas cross 5.5 eV up, which is the classical barrier to capture without light. Any error in HSE06's gap passes into these energies.", "Where Mn has a partly filled d or f shell, its levels are less sure, since its starting structures and spins come from semilocal functionals, and a hybrid too can misplace such a shell."], "on DD-RSH-CAM": ["Our DFT code then relaxed the perfect cell and eight of the defect's structures in DD-RSH-CAM, on the same lattice but without dispersion forces. The perfect cell's atoms hardly moved. The valence-band top is the perfect cell's highest level, moved by DD-RSH-CAM's step from its k-point to the true top, and the gap of 1.8 eV is DD-RSH-CAM's by our DFT code. DD-RSH-CAM's share of exact exchange falls from 100% at short range to 10% at long range, which is the inverse of the crystal's electronic permittivity, and is half way between at 0.4 Å.", "A carrier is widely spread in the hybrid. In so small a cell such a hole's exchange with itself and the size correction tend to make its level too deep, and it may really be shallow.", "At each structure's end our DFT code searched for a lower electronic state, with the net spin free. The atoms were held in that search, so it can miss a state that is lower only once they have moved. For the states that count it found none more than 0.03 eV lower.", "With r²SCAN+rVV10, VASP also relaxed the states that are stable or nearly so in a larger supercell, of 128 atoms whose images lie 17.4 Å apart, and corrected them likewise. That changed their energies by −0.01 eV at +1, +0.07 eV at 0 and −0.02 eV at −1. In that cell they and the perfect crystal were last relaxed with four k-points in place of one, which by itself changed their energies by up to 0.01 eV, except that a state with a trapped or a widely spread carrier kept one, and takes that change from a state without it. DD-RSH-CAM wasn't run in that cell, and its energies at those charges are given the same changes. Any other charge takes the change of the nearest one that was repeated.", "As the Fermi level rises through the gap, the defect's charge goes from 0 to −1. (0/−1) lies 0.28 eV above the valence-band top and 1.51 eV below the conduction-band bottom. No positive state was found to be stable in the gap (though the crossing (+1/0) lies only 0.08 eV inside the valence band).", "Counting from the valence-band top, the study from r²SCAN+rVV10's energies, in HSE06's gap of 1.8 eV, has (0/−1) at 0.24 eV. That puts (0/−1) 1.52 eV below HSE06's conduction-band bottom.", "At a charge of 0, with four unpaired electrons and 87% of the atoms' spin on one Mn, it has 4 Sb at 2.73 to 2.77 Å, where Al had 4 Sb at 2.67 Å. At a charge of −1, with five unpaired electrons and 95% of the atoms' spin on one Mn, it has 4 Sb at 2.74 Å, where Al had 4 Sb at 2.67 Å.", "In DD-RSH-CAM some of the charge is in a band at a charge of +3, +2 and −2, so those are left out.", "The defect's own relaxation in DD-RSH-CAM gained 0.14 eV at +1, 0.08 eV at 0 and 0.05 eV at −1. At a charge of 0 a carrier has a wide orbital, which in so small a cell gains up to 0.16 eV too much by exchange with itself, so it may be bound that much less.", "The following capture's numbers are only for information, and aren't settled, since a carrier has a wide orbital, which so small a cell confines. At a charge of 0 the defect can capture an electron from the conduction-band bottom, which frees 1.51 eV. The atoms then move, by 1.2 amu^½ Å in mass-weighted distance, and give 0.09 eV to phonons, so the emission peaks at 1.42 eV. They relax too little within the cell for the phonons' energy to be told from noise, but by a classical estimate the band is 0.16 eV wide at half its height at 300 K. As it came, that energy is 32 meV, for a Huang–Rhys factor of 2.8, which is only for information. The two states' parabolas cross 5.6 eV up, which is the classical barrier to capture without light. Any error in DD-RSH-CAM's gap passes into these energies.", "Where Mn has a partly filled d or f shell, its levels are less sure, since its starting structures and spins come from semilocal functionals, and a hybrid too can misplace such a shell."]}, "run_times": ["HSE06 single point, with a search for lower states, in our DFT code, 2 runs (54 atoms): 15 to 18 s each on one H200.", "HSE06 relaxation, with a search for lower states, in our DFT code, 9 runs (54 atoms): 9 to 24 s each on one H200.", "HSE06 band edges of the host in our DFT code (2 atoms): 6 s on 16 vCPUs (AMD EPYC).", "DD-RSH-CAM single point, with a search for lower states, in our DFT code, 2 runs (54 atoms): 15 to 28 s each on one H200.", "DD-RSH-CAM relaxation, with a search for lower states, in our DFT code, 9 runs (54 atoms): 11 to 42 s each on one H200.", "DD-RSH-CAM band edges of the host in our DFT code (2 atoms): 7 s on 16 vCPUs (AMD EPYC).", "HSE06 single point of a reference in our DFT code, 2 runs (1 to 29 atoms): 7 to 716 s each on 8 vCPUs (AMD EPYC).", "r²SCAN+rVV10 single point, with a search for lower states, in our DFT code, 3 runs (54 atoms): 62 to 197 s each on 8 vCPUs (AMD EPYC, Intel Xeon).", "r²SCAN+rVV10 single point of a reference in our DFT code, 2 runs (1 to 29 atoms): 6 to 79 s each on 8 vCPUs (AMD EPYC, Intel Xeon)."]}